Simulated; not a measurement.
{"formula": "YMgAlSe4", "space_group": "Imma", "property": "point defect", "of": {"defect": "Se vacancy", "site": ["Se", "8i", 0.2408, 0.25, 0.9963]}, "method": {"name": "r²SCAN+rVV10 supercell at one k-point, searched from several starting structures in PBEsol, corrected for its size, and set against HSE06's band edges", "program": "VASP 6.6.1, with our DFT code for the band edges and the permittivity, and pydefect 0.10.1 for the correction", "known_error": "Seven anion vacancies' levels were 0.6 eV from measured ones on average; formation energies were 0.5 eV off for Schottky and Frenkel pairs, nearly all in halides, and a like calculation of neutral oxygen vacancies was 0.8 eV off."}, "notes": ["Only the nearest neighbours are listed, so longer bonds may be left out."], "caution": "Some of these results are doubtful; see the notes after them.", "values": {"host_band_gap_eV": 1.4, "stable_charges": [2, 1, 0], "further_charges_may_be_stable": true, "transition_levels": [{"charges": "+2/+1", "above_valence_band_eV": 1.31, "below_conduction_band_eV": 0.09, "kind": "shallow donor"}, {"charges": "+1/0", "above_valence_band_eV": 1.37, "below_conduction_band_eV": 0.02, "kind": "shallow donor"}], "formation_energy_with_fermi_level_at_valence_band_top_eV": {"+2": -1.02, "+1": 0.29, "0": 1.66}, "formation_energy_with_fermi_level_in_mid_gap_eV": 0.38, "growth_for_these_energies": {"favours_the_defect": "most", "chemical_potentials_from_elements_at_0_K_eV": {"Se": -1.71}, "in_equilibrium_with": ["the phases into which the crystal would decompose, in its place", "elemental Al", "solid MgSe from the Materials Project", "solid MgAl₂Se₄ (structure by analogy)"]}, "opposite_growth": {"chemical_potentials_from_elements_at_0_K_eV": {"Se": -0.23}, "in_equilibrium_with": ["the phases into which the crystal would decompose, in its place", "solid Y₂Se₃ from the Materials Project", "solid Y₈Se₁₅ (structure by analogy)"], "adds_to_formation_energy_eV": 1.47}}, "structure": {"cell": {"a": 7.867, "b": 7.874, "c": 11.121}, "sites": [["Y", "4c", 0.25, 0.25, 0.25], ["Mg", "4a", 0, 0, 0], ["Al", "4e", 0, 0.25, 0.619], ["Se", "8h", 0, 0.0065, 0.7524], ["Se", "8i", 0.2408, 0.25, 0.9963]], "relaxed_in": "r²SCAN+rVV10", "starting_structure": "a calculated one from the Alexandria database"}, "ground_state": {"method": "r²SCAN+rVV10", "program": "our DFT code", "energy_above_hull_meV_per_atom": 58, "magnetic_order": "none"}, "notes_on_the_results": {"notes": ["Charges from +2 to 0 were calculated, in a supercell of 56 atoms whose images lie 11.1 Å apart. There, at one mean-value k-point, away from Γ, VASP relaxed nine defect structures with PBEsol, and then, with r²SCAN+rVV10, the best at each charge that the defect held. A relaxation stops, often at its first step in the second functional, once it is predicted to gain under 4 meV more in the first or 8 meV in the second, and that gain is counted. One that runs out of steps may have up to 50 meV left. The size correction (after Kumagai and Oba) uses a static permittivity of 11.8 to 13.5 by axis. Of two sites it is on the one that is lowest at a charge of +2, by 0.50 eV in PBEsol. Its other charges were started only there, and on another site its levels may differ.", "Aligned by the mean electrostatic potential, HSE06's valence-band top lies 0.32 eV below r²SCAN+rVV10's, and its conduction-band bottom 0.05 eV above r²SCAN+rVV10's, whose gap is 1.03 eV with the supercell's settings. Unless it is said below, a deep level stays put while those edges move, so its depth changes by that edge's shift.", "The level (+2/+1) is shallow: no deeper state of its electron was found by a search that began in PBEsol, and a hydrogen-like model with a calculated band mass of 0.26 free-electron masses binds it by roughly 0.091 eV. The level (+1/0) is shallow: no deeper state of its electron was found by a search that began in PBEsol, and a hydrogen-like model with a calculated band mass of 0.26 free-electron masses binds it by roughly 0.023 eV.", "At a charge of +2, one Al atom nearby moves 1.8 Å away from the site, and then has 4 Se at 2.41 to 2.81 Å.", "At a charge of 0 it or the atoms near it can rearrange, but the best such structure that was found misses being stable by 0.37 eV where it comes nearest: its nearest Al (at first 2.41 Å away) moves about 0.45 Å inwards, its 2 nearest Mg (at first 2.73 Å away) move about 0.3 Å outwards, and its nearest Y (at first 2.82 Å away) moves by under 0.05 Å on average.", "These energies put the crystal 58 meV per atom above its competing phases of other formulas, so it is taken as level with them, which narrows the chemical potentials' range or fixes them.", "No run was made at a negative charge, since the search stops where PBEsol shows no level of the defect's own for more electrons, so such a state isn't ruled out.", "With the Fermi level less than 0.51 eV above the valence-band top its energy is below zero, so it would form until it had pushed the Fermi level back. No growth is in equilibrium with so unstable a crystal. Its own atoms' chemical potentials are on average 0.06 eV higher than those that are used, and one element's may be many times that, which would shift the formation energies, but not the levels.", "The remaining notes are on the crystal's structure and ground state.", "At its size, the gap in r²SCAN+rVV10 is typically 20 to 40% too narrow, by our tests, and can be under half the real one."]}, "run_times": {"this_property": ["Our DFT code, r²SCAN single point, 2 runs (14 atoms): 8 s (3×3×3 k-mesh) and 18 s (5×5×5 k-mesh) on 4 vCPUs (AMD EPYC).", "Our DFT code, r²SCAN single point with band energies (14 atoms, 3×3×3 k-mesh, bands at 47 k-points): 10 s on 16 vCPUs (AMD EPYC).", "Our DFT code, r²SCAN single point with band energies, 2 runs (14 atoms): 11 s (3×3×3 k-mesh, bands at 5 k-points) and 13 s (4×4×4 k-mesh, bands at 4 k-points) on 4 vCPUs.", "Our DFT code, HSE06 single point (14 atoms, 48 k-points): 2.2 min on 16 vCPUs (Intel Xeon).", "Our DFT code, r²SCAN DFPT Γ-point phonons, permittivity and Born charges with their ground state (14 atoms, 72 k-points, further k-points of its own for the field's response): 60 s on 16 vCPUs (AMD EPYC).", "pydefect, finite-size charge corrections, 6 runs: 2 to 3 s each on 4 vCPUs (AMD EPYC), summing to 17 s.", "Its runs, timed or not, include those on the perfect crystal, and any on an element, but not those behind its hull of competing phases."]}}